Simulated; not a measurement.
{"formula": "Sc2NiZn", "space_group": "P4/mmm", "property": "relaxed structure and formation energy", "method": {"name": "r²SCAN", "program": "dft", "known_error": "On alloys and other crystals with few anions or none in our tests, it missed measured formation enthalpies by 0.05 eV per atom and volumes by 1.5% on average."}, "notes": ["A learned potential took the relaxation's first steps, and DFT finished it. No distortion of lower symmetry was looked for, except any that an order of spins or orbitals brings, so the crystal may be unstable against one.", "The hull is built from a list of measured and predicted phases of these elements, in the same method. Most of those were relaxed by a learned potential and then loosely by DFT, which in a few left the potential's cell as it was.", "In our tests the cohesive energies of 22 transition metals missed by 0.4 eV per atom on average, and a compound carries its elements' errors in proportion.", "The states at the Fermi level are averaged over about 0.1 eV."], "caution": "Some of these results are doubtful; see the notes after them.", "values": {"formation_energy_eV_per_atom": -0.439, "energy_above_hull_meV_per_atom": 0, "cohesive_energy_eV_per_atom": 3.98, "band_gap_eV": 0.0, "states_at_fermi_level_per_eV_per_atom": 0.58, "unenhanced_sommerfeld_coefficient_mJ_per_K2_per_mol_of_atoms": 1.38, "density_g_per_cm3": 5.22, "volume_Å3_per_atom": 17.01, "magnetic_order": "none", "dimensions_of_bonding": 3, "is_polar": false, "nearest_neighbours_Å": {"Sc–Ni": 2.74, "Sc–Zn": 2.88}, "neighbours": {"Sc": "4 Ni at 2.74 Å, 4 Zn at 2.88 Å and 6 Sc (1 at 3.06, 4 at 3.21 and 1 at 3.53 Å)", "Ni": "8 Sc at 2.74 Å, 4 Ni at 3.21 Å and 2 Zn at 3.29 Å", "Zn": "8 Sc at 2.88 Å, 4 Zn at 3.21 Å and 2 Ni at 3.29 Å"}, "lowest_mixture_of_other_formulas": [{"formula": "Sc3Ni2Zn", "space_group": "P4/mmm", "share_of_atoms": 0.75, "formation_energy_eV_per_atom": -0.447, "structure_is_from": "Alexandria"}, {"formula": "ScZn", "space_group": "Pm-3m", "share_of_atoms": 0.25, "formation_energy_eV_per_atom": -0.407, "structure_is_from": "the Materials Project"}], "energy_above_that_mixture_meV_per_atom": -2}, "structure": {"cell": {"a": 3.213, "c": 6.588}, "sites": [["Sc", "2g", 0, 0, 0.2324], ["Ni", "1c", 0.5, 0.5, 0], ["Zn", "1d", 0.5, 0.5, 0.5]], "relaxed_in": "r²SCAN", "before_relaxation": {"source": "a calculated one from the Alexandria database", "space_group": "P4/mmm", "cell": {"a": 3.232, "c": 6.657}, "sites": [["Sc", "2g", 0, 0, 0.2311], ["Ni", "1c", 0.5, 0.5, 0], ["Zn", "1d", 0.5, 0.5, 0.5]]}}, "notes_on_the_results": {"notes": ["The formation energy is relative to hcp Sc (ferromagnetic in r²SCAN, unlike the real metal; the moments lower it by about 40 meV per atom), ferromagnetic fcc Ni and hcp Zn.", "Learned potentials relaxed some other structures of this formula and put them higher, and DFT didn't calculate them, so one may still be lower. The nearest is in space group Fm-3m, and is estimated to lie about 25 meV per atom higher.", "The relaxed crystal is itself among the listed phases, one from Alexandria.", "No lower state came from starting with parallel or opposed spins."]}, "run_times": {"relaxation_and_ground_state": ["The learned potential PET-OMat, first guess at the structure, which DFT may not use (4 atoms): 8 s on 4 vCPUs (AMD EPYC).", "r²SCAN single point, 16 runs: from 8 s (4 atoms, 486 k-points, light settings) to 64 s (8 atoms, 256 k-points, spin-polarised, light settings) on 4 vCPUs (AMD EPYC), summing to 8.2 min.", "r²SCAN relaxation, 2 runs (4 atoms, 512 k-points, spin-polarised, 6 steps): 53 to 66 s each on 4 vCPUs (AMD EPYC).", "r²SCAN relaxation (4 atoms, 3,072 k-points, 6 steps): 17 s on 16 vCPUs (AMD EPYC).", "r²SCAN single point with band energies (4 atoms, 648 k-points, bands at 277 k-points): 15 s on 4 vCPUs (AMD EPYC).", "Together these used 47 vCPU-minutes."]}}